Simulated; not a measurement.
{"formula": "NbTe4", "space_group": "P4/mcc", "property": "surface energy and work function", "of": {"face": "(1 1 0)", "termination": "Te, with Te at 1.32 Å and Nb at 2.17 Å beneath it as cut"}, "method": {"name": "r²SCAN+rVV10 on a slab", "program": "dft", "known_error": "In our r²SCAN tests, work functions were 0.2 eV too low on average and up to 0.7 (37 faces of 16 crystals), and five elements' mean surface energies within 21% of measurement; compounds' are untested."}, "notes": ["The surface stress is rough: in our test on one face of a metal, it went from 0.8 to 1.9 N/m with the mesh and the thickness.", "The cut breaks 6.3 Te–Te (2.94 Å) bonds per nm², for the two new faces together.", "The slab is bare and stoichiometric. A learned potential (PET-OMat) chose its cut and starting positions, from which r²SCAN+rVV10 relaxed it. A reconstruction may have been missed, and no other thickness was tried.", "The values leave out spin–orbit coupling.", "The remaining notes are on the crystal's structure and ground state.", "A real form can lie above another if it is made at high pressure or temperature. DFT can also misrank two forms, as r²SCAN puts rutile above anatase, and hcp Co above bcc."], "caution": "Some of these results are doubtful; see the notes after them.", "structure": {"cell": {"a": 6.54, "c": 6.884}, "sites": [["Nb", "2a", 0, 0, 0.25], ["Te", "8m", 0.1424, 0.3258, 0]], "relaxed_in": "r²SCAN+rVV10", "starting_structure": "a calculated one from the Materials Project", "slab": {"atoms": 30, "thickness_A": 13.9, "surface_cell": {"a": 6.88, "b": 9.25, "gamma": 90.0}}}, "values": {"surface_energy_J_per_m2": 0.32, "work_function_eV": 4.0, "tensile_surface_stress_averaged_over_directions_N_per_m": -0.2, "outer_atoms_move_out_from_slab_middle_A": {"Te": -0.1}}, "ground_state": {"method": "r²SCAN+rVV10", "program": "dft", "energy_above_hull_meV_per_atom": 18, "magnetic_order": "none"}, "notes_on_the_results": {"notes": ["The atoms of so soft a crystal can stay where the learned potential left them, with forces under the limit, so the outer atoms' moves are unsure.", "The remaining notes are on the crystal's structure and ground state.", "The crystal lies 18 meV per atom above another structure of this formula, one from the Materials Project in space group P4/ncc."]}, "run_times": {"this_property": ["The learned potential PET-OMat, first guess at the structure, which DFT may not use (10 atoms): 10 s on 4 vCPUs (AMD EPYC).", "The learned potential PET-OMat, screening and relaxations of candidate slabs, 3 runs (at most 112 atoms): from 64 s (1 face) to 3.0 min (13 faces) on 16 vCPUs (AMD EPYC), summing to 5.8 min.", "r²SCAN+rVV10 relaxation in a fixed cell (20 atoms, 36 k-points, cell with vacuum, 6 steps): 2.4 min on 4 vCPUs (Intel Xeon 6975P-C).", "r²SCAN+rVV10 relaxation in a fixed cell (30 atoms, 24 k-points, cell with vacuum, 6 steps): 44 s on 16 vCPUs (AMD EPYC).", "r²SCAN+rVV10 relaxation in a fixed cell (40 atoms, 18 k-points, cell with vacuum, 10 steps): 7 s on one H100 GPU.", "r²SCAN+rVV10 single point, 2 runs: 3 s (20 atoms, 72 k-points, cell with vacuum) and 5 s (10 atoms, 736 k-points) on one H100 GPU.", "r²SCAN+rVV10 single point, 2 runs (10 atoms, 720 k-points): 40 to 83 s each on 4 vCPUs (Intel Xeon 6975P-C).", "r²SCAN+rVV10 single point, 2 runs (cell with vacuum): 33 s (30 atoms, 48 k-points) and 56 s (40 atoms, 32 k-points) on 16 vCPUs (AMD EPYC).", "Together these used 2.4 vCPU-hours and 15 s of an H100.", "These runs were for 3 cuts of its faces together."]}}